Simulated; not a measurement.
{"material": "amorphous Si₅₁Ca₄₉ oxynitride with 39% N", "family": "silicate glasses and oxynitrides", "design": {"base": "Si", "second": "Ca", "second_percent": 49, "third": null, "third_percent": 0, "fourth": null, "fourth_percent": 0, "nitrogen": 39}, "nominal_atomic_percent": {"Ca": 21.65, "N": 21.77, "O": 34.05, "Si": 22.53}, "method": "One cell of this glass, which learned potentials quenched from the melt and DFT then relaxed. One cell's values scatter about the glass's. Springs kept the hot anions from pairing. So fast a quench leaves more disorder than a real glass has, and the composition may really crystallise or unmix. VASP then calculated the cells in r²SCAN+rVV10 at one k-point, without spin. A cell counts as relaxed if no force is over 0.15 eV/Å. A learned potential proposes how the ions follow a strain or a field, and directions in which it slides are pinned. That can leave one cell's modulus a fifth too high. The moduli are Voigt's averages, an upper bound. Neighbours are counted within 1.32 times the cation's usual distance to its three nearest anions, and their means are over the cations. The mean bond length averages each kind of bond's median. The formation energy is from the elements' crystals and molecules, whose runs had their own cutoff and k-meshes, with no correction. The electrons' responses are plain r²SCAN's. The spectrum is of independent electrons on a finer mesh, with the empty bands raised by HSE06's shift. Tauc's line is fitted where α is 30,000 to 200,000 per cm, and no gap is given where it ends well below the cells' lowest transitions. The index is at 633 nm, from ε∞ in a finite field, with that spectrum's dispersion.", "check_against_measurements": {"summary": "Against measurements on dense films and bulk glasses of oxides and oxynitrides, this method's mean error, and its root-mean-square error in a change, were: density 1% low and 5% (45 cases); Young's modulus 18% low and 21% (29 cases); index 1% high and 3% (34 cases); dielectric constant κ 3% low and 37% (76 cases); Tauc gap 13% low and 23% (31 cases, and 1 with no value). Over amorphous materials of all sorts, they were 1% high and 2% for 50 bond lengths, and 1% high and 13% for 53 coordination numbers. No formation energy or thermal conductivity was compared.", "properties": {"density": {"bar": "met", "least_change_taken_as_resolved": "12%"}, "Young's modulus": {"bar": "missed, with an error in a change of 21% (23% among films), against a bar of 11% and 64% for predicting no change", "least_change_taken_as_resolved": "26%"}, "refractive index": {"bar": "missed, with an error in a change of 4.1% among films, against a bar of 3.5% and 19% for predicting no change", "least_change_taken_as_resolved": "7%"}, "dielectric constant κ": {"bar": "missed, with an error in a change of 37% (45% among films), against a bar of 15% and 90% for predicting no change", "least_change_taken_as_resolved": "45%"}, "Tauc gap": {"bar": "missed, with an error in a change of 23%, against a bar of 9% and 39% for predicting no change", "least_change_taken_as_resolved": "26%"}, "mean bond length": {"bar": "missed, with an error in a change of 2.7% among films, against a bar of 2% and 22% for predicting no change", "least_change_taken_as_resolved": "4%"}, "mean coordination number": {"bar": "missed, with an error in a change of 13% (15% among films), against a bar of 10% and 69% for predicting no change", "least_change_taken_as_resolved": "17%"}}}, "atoms_in_the_cell": {"Ca": 22, "N": 22, "O": 35, "Si": 23}, "density_g_per_cm3": 3.017, "youngs_modulus_gpa": 108.884, "mean_coordination": 5.178, "mean_bond_length_angstrom": 2.15, "formation_energy_ev_per_atom": -2.495, "static_dielectric_constant": 11.592, "refractive_index": 1.837, "tauc_gap_ev": 5.149, "bulk_modulus_gpa": 78.52, "shear_modulus_gpa": 42.905, "electronic_dielectric_constant": 3.288, "hse06_gap_between_levels_at_gamma_ev": 4.384, "failures": [], "structure_from_the_learned_potential": {"cubic_cell_side_angstrom": 10.993, "positions_angstrom": {"Ca": [[0.959, 0.063, 8.91], [5.206, 3.756, 7.838], [1.882, 4.466, 6.916], [1.561, 5.687, 2.055], [8.0, 4.274, 2.007], [9.874, 3.213, 8.468], [6.168, 2.544, 4.848], [6.251, 10.553, 1.064], [10.198, 5.797, 4.638], [7.787, 5.936, 8.332], [0.129, 7.14, 7.973], [0.325, 2.931, 0.861], [2.636, 3.05, 3.706], [5.218, 0.182, 8.082], [4.296, 8.254, 2.993], [3.645, 2.36, 10.47], [7.81, 8.038, 3.626], [8.536, 0.525, 3.043], [0.82, 9.977, 2.858], [4.456, 5.713, 0.099], [2.893, 9.555, 6.17], [8.876, 0.645, 6.269]], "N": [[5.771, 3.979, 3.091], [3.971, 2.147, 1.917], [4.71, 9.607, 10.272], [8.953, 3.85, 4.4], [6.872, 9.281, 8.323], [10.496, 7.984, 0.57], [9.7, 10.768, 1.169], [4.022, 10.271, 1.763], [7.792, 8.702, 0.948], [9.199, 10.105, 9.787], [1.867, 6.631, 10.866], [6.795, 4.553, 6.101], [6.968, 7.308, 6.226], [4.783, 7.934, 7.977], [10.977, 7.731, 5.609], [1.985, 2.204, 5.746], [5.995, 3.491, 0.409], [2.328, 7.149, 6.813], [6.113, 6.59, 1.792], [3.426, 5.51, 8.904], [5.284, 9.706, 5.948], [0.683, 10.468, 5.664]], "O": [[0.702, 4.951, 8.818], [10.585, 5.109, 0.937], [4.686, 2.024, 6.474], [0.942, 8.792, 9.3], [3.732, 5.728, 2.383], [4.525, 0.501, 4.093], [9.458, 4.979, 6.854], [6.223, 7.187, 10.154], [8.339, 6.136, 0.292], [9.423, 9.673, 4.372], [10.866, 1.476, 7.252], [0.568, 3.662, 3.176], [10.468, 1.598, 4.596], [2.062, 0.779, 3.061], [2.615, 0.382, 10.51], [1.486, 5.684, 4.666], [9.064, 7.617, 8.768], [2.981, 2.872, 8.173], [9.402, 9.561, 7.053], [2.215, 4.058, 10.957], [7.089, 0.521, 4.957], [5.701, 1.992, 9.254], [2.337, 8.24, 4.198], [5.463, 6.414, 4.266], [10.437, 1.655, 10.152], [9.516, 2.46, 2.24], [2.005, 9.138, 0.697], [7.851, 1.424, 10.659], [4.584, 5.697, 6.583], [9.342, 6.569, 2.681], [2.977, 0.303, 7.563], [7.689, 3.806, 9.301], [8.306, 2.595, 6.818], [6.266, 9.607, 3.355], [6.632, 1.567, 2.31]], "Si": [[6.022, 5.991, 5.766], [10.169, 2.946, 3.65], [8.626, 9.131, 8.488], [1.96, 5.277, 9.851], [3.124, 1.808, 6.944], [5.577, 8.532, 9.367], [0.629, 1.175, 5.812], [5.288, 5.551, 2.861], [1.608, 7.207, 5.269], [5.813, 10.559, 4.6], [7.109, 7.213, 0.616], [8.4, 4.0, 6.016], [5.557, 2.748, 1.896], [9.303, 9.273, 0.403], [1.1, 8.103, 10.754], [3.632, 0.643, 2.645], [3.339, 10.099, 0.221], [3.695, 6.647, 7.666], [10.425, 9.315, 5.636], [9.765, 6.477, 1.092], [6.05, 8.542, 6.89], [9.308, 0.616, 10.699], [6.862, 2.708, 10.169]]}}, "structure_relaxed_by_dft": {"cubic_cell_side_angstrom": 10.966, "positions_angstrom": {"Ca": [[0.952, 0.06, 8.897], [5.194, 3.757, 7.826], [1.876, 4.458, 6.895], [1.539, 5.66, 2.058], [7.996, 4.242, 1.993], [9.874, 3.199, 8.458], [6.184, 2.552, 4.832], [6.23, 10.543, 1.062], [10.176, 5.762, 4.616], [7.78, 5.911, 8.319], [0.111, 7.121, 7.942], [0.365, 2.884, 0.877], [2.643, 3.076, 3.711], [5.224, 0.202, 8.029], [4.274, 8.252, 2.977], [3.642, 2.357, 10.436], [7.779, 8.015, 3.613], [8.509, 0.512, 3.047], [0.783, 9.984, 2.879], [4.414, 5.728, 0.11], [2.882, 9.51, 6.179], [8.835, 0.628, 6.273]], "N": [[5.76, 3.984, 3.091], [3.95, 2.163, 1.904], [4.704, 9.604, 10.255], [8.91, 3.824, 4.387], [6.858, 9.269, 8.295], [10.477, 7.942, 0.566], [9.697, 10.727, 1.179], [4.005, 10.263, 1.761], [7.769, 8.682, 0.934], [9.186, 10.085, 9.767], [1.886, 6.608, 10.85], [6.788, 4.544, 6.098], [6.971, 7.295, 6.213], [4.757, 7.935, 7.949], [10.952, 7.697, 5.571], [1.973, 2.199, 5.731], [5.992, 3.49, 0.414], [2.311, 7.112, 6.799], [6.064, 6.598, 1.769], [3.424, 5.486, 8.88], [5.256, 9.678, 5.915], [0.69, 10.429, 5.642]], "O": [[0.698, 4.949, 8.789], [10.554, 5.067, 0.915], [4.682, 2.03, 6.455], [0.946, 8.763, 9.273], [3.706, 5.709, 2.39], [4.495, 0.517, 4.079], [9.459, 4.966, 6.832], [6.197, 7.167, 10.108], [8.302, 6.108, 0.28], [9.385, 9.645, 4.359], [10.841, 1.459, 7.243], [0.557, 3.658, 3.182], [10.43, 1.576, 4.585], [2.025, 0.812, 3.032], [2.596, 0.391, 10.483], [1.495, 5.653, 4.641], [9.036, 7.595, 8.767], [2.976, 2.866, 8.158], [9.389, 9.521, 7.036], [2.206, 4.039, 10.928], [7.063, 0.522, 4.961], [5.703, 1.982, 9.227], [2.338, 8.215, 4.181], [5.468, 6.42, 4.249], [10.426, 1.653, 10.137], [9.496, 2.437, 2.223], [1.998, 9.114, 0.707], [7.838, 1.421, 10.656], [4.585, 5.69, 6.567], [9.302, 6.528, 2.665], [2.976, 0.298, 7.541], [7.698, 3.79, 9.279], [8.293, 2.582, 6.815], [6.253, 9.602, 3.327], [6.61, 1.572, 2.328]], "Si": [[6.021, 5.982, 5.749], [10.134, 2.924, 3.641], [8.609, 9.112, 8.474], [1.955, 5.26, 9.825], [3.116, 1.806, 6.923], [5.559, 8.53, 9.337], [0.626, 1.161, 5.798], [5.271, 5.549, 2.851], [1.609, 7.176, 5.25], [5.784, 10.546, 4.579], [7.081, 7.196, 0.601], [8.388, 3.984, 6.012], [5.536, 2.754, 1.897], [9.288, 9.24, 0.404], [1.106, 8.074, 10.732], [3.603, 0.663, 2.631], [3.321, 10.081, 0.223], [3.684, 6.63, 7.65], [10.401, 9.279, 5.614], [9.739, 6.443, 1.074], [6.035, 8.524, 6.861], [9.299, 0.612, 10.69], [6.858, 2.704, 10.153]]}}, "run_times": ["melt and quench on the learned potential PET-MAD-S 1.6 (with VASP's single points, to correct its pressure), 6 runs (99 to 102 atoms): 7,090 to 7,543 s each on 4 vCPUs (AMD EPYC).", "r²SCAN+rVV10 relaxation in VASP, 6 runs (99 to 102 atoms): 293 to 1,374 s each on 16 vCPUs (AMD EPYC, Intel Xeon).", "r²SCAN response to a field in VASP, 4 runs (99 to 102 atoms): 1,047 to 1,591 s each on 16 vCPUs (AMD EPYC, Intel Xeon).", "r²SCAN+rVV10 force constants in VASP, 4 runs (99 to 102 atoms): 675 to 1,406 s each on 16 vCPUs (AMD EPYC).", "r²SCAN+rVV10 elastic constants in VASP, 3 runs (99 to 102 atoms): 893 to 1,222 s each on 16 vCPUs (AMD EPYC, Intel Xeon).", "HSE06 levels in VASP, 4 runs (99 to 102 atoms): 169 to 337 s each on 16 vCPUs (AMD EPYC, Intel Xeon).", "r²SCAN optical spectrum in VASP, 4 runs (99 to 102 atoms): 598 to 802 s each on 16 vCPUs (AMD EPYC, Intel Xeon).", "r²SCAN+rVV10 elastic constants in VASP, with no result, 3 runs: 1,051 to 1,440 s each on 16 vCPUs (AMD EPYC, Intel Xeon)."]}